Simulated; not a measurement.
{"formula": "Ta6W3Ru", "space_group": "P2_1/m", "property": "Bader charges", "method": {"name": "r²SCAN, with Bader's analysis of the density", "program": "our DFT code", "known_error": "In our tests on over 100 crystals, our DFT code's and VASP's mean charges of an element differed by 0.01 e in the median, and by about 0.3 e at most, in perchlorates, where our DFT code's match a calculation with all the electrons."}, "notes": ["Sites are numbered by element in the order of the structure's list, and are given only where an element's atoms differ by 0.05 e or more.", "A Bader charge is not an oxidation state: in a salt it's usually smaller, and in an alloy it also counts how the atoms share the space.", "Our own script averages the atoms' charges, and gives any maximum of the density on a bond between two like atoms of a non-metal or metalloid to those atoms.", "Electrons between the atoms, as in an electride, count as an atom's unless the density has a maximum there.", "The values leave out spin–orbit coupling."], "structure": {"cell": {"a": 7.892, "b": 4.573, "c": 9.658, "beta": 105.77}, "sites": [["Ta", "2e", 0.0459, 0.25, 0.399], ["Ta", "2e", 0.253, 0.25, 0.9972], ["Ta", "2e", 0.3499, 0.25, 0.2994], ["Ta", "2e", 0.4468, 0.25, 0.6029], ["Ta", "2e", 0.6511, 0.25, 0.1957], ["Ta", "2e", 0.8538, 0.25, 0.8044], ["W", "2e", 0.1509, 0.25, 0.7011], ["W", "2e", 0.7468, 0.25, 0.5], ["W", "2e", 0.951, 0.25, 0.1005], ["Ru", "2e", 0.5497, 0.25, 0.9019]], "relaxed_in": "r²SCAN", "starting_structure": "a calculated one from the Alexandria database"}, "values": {"mean_charges_e": {"Ta": 0.6, "W": -0.75, "Ru": -1.33}, "charges_of_unlike_sites_e": {"Ta1": 0.65, "Ta2": 0.8, "Ta3": 0.16, "Ta4": 0.54, "Ta5": 0.8, "Ta6": 0.62, "W1": -0.72, "W2": -0.78, "W3": -0.75}, "mean_basin_volumes_Å3": {"Ta": 15.2, "W": 19.0, "Ru": 19.3}}, "ground_state": {"method": "r²SCAN", "program": "our DFT code", "energy_above_hull_meV_per_atom": 13, "magnetic_order": "none"}, "run_times": {"this_property": ["Our DFT code, r²SCAN single point with Bader charges (20 atoms, 270 k-points): 92 s on 16 vCPUs (Intel Xeon)."]}}